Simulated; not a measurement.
{"formula": "Sc8Fe2Pd", "space_group": "C2/m", "property": "altermagnetism and spin splitting", "method": {"name": "r²SCAN", "program": "dft", "known_error": "Its classing of a given order agreed with a second analysis for all 137 antiferromagnets in our tests, so it is as sure as the calculated order and structure."}, "notes": ["In the calculated order, spins are opposed in all of the Fe–Fe pairs at 4.25 Å and in none at 4.44 Å. The real crystal's pattern can be another.", "The remaining notes are on the crystal's structure and ground state.", "r²SCAN puts the magnetic metals Cr, Fe and Co too low in energy beside many of their compounds, so one that has been made can seem unstable, most of all where that element is among its competing phases.", "r²SCAN can give a metal moments that are too large, or that the real one lacks, and can choose the wrong order."], "values": {"is_altermagnet": false, "largest_spin_moment_within_a_sphere_μB": 1.96}, "structure": {"cell": {"a": 7.975, "b": 11.817, "c": 5.104, "beta": 107.2}, "sites": [["Sc", "4g", 0, 0.2227, 0], ["Sc", "4i", 0.3734, 0, 0.1945], ["Sc", "8j", 0.2025, 0.1308, 0.5981], ["Fe", "4h", 0, 0.312, 0.5], ["Pd", "2a", 0, 0, 0]], "relaxed_in": "r²SCAN", "starting_structure": "a calculated one from the Alexandria database"}, "ground_state": {"method": "r²SCAN", "program": "dft", "energy_above_hull_meV_per_atom": 156, "magnetic_order": "antiferromagnetic"}, "notes_on_the_results": {"notes": ["It isn't an altermagnet, since a translation takes one spin's atoms to the other's, which makes the two spins' bands the same at every k-point. None of the orders that were searched is one."]}}